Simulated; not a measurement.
{"formula": "TaNbB4", "space_group": "Immm", "property": "orbital make-up of the electronic states", "method": {"name": "r²SCAN, with Löwdin's projections of the states", "program": "our DFT code", "known_error": "In our tests on 61 crystals, our DFT code and VASP agreed within 0.05 eV on a centre and 1 point on a share nine times in ten, but another choice of orbitals often changes a share by 10 to 60% of itself, and typically moves a centre by 0.1 eV, or by 0.3 for an early metal's d and 0.7 for a metal's p."}, "notes": ["Our DFT code projects the states on free atoms' orbitals, made orthogonal by Löwdin's method, and our own script averages over energy, so counts and shares are approximate.", "A shell's centre is the mean energy of the middle 80% of its filled states, over all its element's atoms, and its marks are the means around their 10% and 90% points. Its count includes its share of the bonds, so a formally empty shell has one too.", "Energies are from the Fermi level, and states are counted down to −17 eV. A shell may have gaps between its marks, so its centre is a mean and needn't be a level. Weight in a distant band can pull a mark far out, and the centre too.", "Densities of states are of both spins, and are converged to about 5%, except beside narrow peaks and in dips. Those at the Fermi level are averaged over about 0.1 eV, so beside a steep edge they take in its tail.", "The rest of the states lies in shells that aren't named, such as most elements' outer s, or in no orbital, as between the atoms. Most metals' empty p shells aren't projected on, so their neighbours' counts and shares take in part of that weight.", "These states are calculated without spin–orbit coupling, which would split Ta 5d."], "values": {"filled_shells": {"Ta 5d": {"electrons_per_atom": 3.9, "centre_eV": -4.95, "lower_mark_eV": -10.4, "upper_mark_eV": -0.9}, "Nb 4d": {"electrons_per_atom": 4.2, "centre_eV": -4.61, "lower_mark_eV": -10.2, "upper_mark_eV": -0.7}, "B 2p": {"electrons_per_atom": 2.5, "centre_eV": -6.52, "lower_mark_eV": -11.2, "upper_mark_eV": -3.4}}, "states_at_the_fermi_level_per_eV_per_atom": 0.32, "mean_states_per_eV_per_atom_in_ranges_from_the_fermi_level": {"−1.5 to 0 eV": 0.2, "−0.3 to 0 eV": 0.29, "0 to 0.3 eV": 0.32, "0 to 1.5 eV": 0.39}, "shares_at_the_fermi_level_percent": {"Nb 4d": 43, "Ta 5d": 27, "B 2p": 25, "the rest": 4}, "states_at_the_fermi_level_per_eV_per_atom_of_its_element": {"Ta 5d": 0.53, "Nb 4d": 0.84, "B 2p": 0.12}}, "structure": {"cell": {"a": 3.097, "b": 5.363, "c": 6.627}, "sites": [["Ta", "2a", 0, 0, 0], ["Nb", "2c", 0.5, 0.5, 0], ["B", "8l", 0, 0.3333, 0.2503]], "relaxed_in": "r²SCAN", "starting_structure": "a calculated one from the Alexandria database"}, "ground_state": {"method": "r²SCAN", "program": "our DFT code", "energy_above_hull_meV_per_atom": 32, "magnetic_order": "none"}, "notes_on_the_results": {"notes": ["Within 1.5 eV of the Fermi level the density of states, per eV and atom and averaged over about 0.1 eV, is highest (0.44) at +0.40 eV. Within 1.5 eV of the Fermi level it is lowest (0.12) at the lower end of that range."]}, "run_times": {"this_property": ["Our DFT code, r²SCAN single point with density of states (6 atoms, 13×13×13 k-mesh, 24×24×24 k-mesh for the density of states): 21 s on 16 vCPUs (AMD EPYC)."]}}